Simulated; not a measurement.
{"series": "N2H4* + O* → NH2NH* + OH* on Ru(0001)", "what_changes": "the layer that covers the face", "about": "These values are gathered from the members' own records, and the series may have further members that aren't given here. A pair of members is compared in the methods that have both. The methods disagree on it if two put it in opposite orders, each by more than any stated margin, and it's otherwise too close to tell if one is within that margin. Signs are counted likewise. A percentage is null where the mean size is within the margin. Agreement between methods doesn't show that they're right.", "quantities": [{"quantity": "the top above the reactants, in eV", "methods_and_checks": ["Plane-wave PAW DFT. rev-vdW-DF2 made the structures and vibrations, from starts that learned potentials proposed, and r²SCAN+rVV10, optB88-vdW and RPBE are single points on those structures. optB88-vdW is close kin to rev-vdW-DF2, so their agreement shows little. RPBE has no dispersion, so it binds large fragments too weakly, to the slab and to each other. A star marks what is adsorbed. Energies are electronic, with no zero-point energy unless they say so. PET-MAD ran with D3 dispersion. A covered cell keeps its whole layer, and no barrier to getting through that is counted. Against 15 barriers of small molecules on Ru, Rh, Ir and NiAl, derived from measurements (three are those of functionals that match molecular beams, one of them RPBE), the mean absolute error was 0.41 eV (46% of the mean size) in rev-vdW-DF2, 0.50 (55%) in r²SCAN+rVV10, 0.35 (39%) in optB88-vdW and 0.16 (18%) in RPBE. On average rev-vdW-DF2 put the 7 from the gas 0.56 eV (77%) too low, the 5 splittings on the surface 0.29 eV (31%) too low and the 3 recombinations 0.28 eV (22%) too high. In rev-vdW-DF2, 29 differences between them of over 0.2 eV (0.87 on average) were 58% off, and 86% had the right sign. So rev-vdW-DF2 missed our pass mark (0.2 eV and 25%, with differences under 50% off and 85% right in sign). RPBE met it. Trends between faces are barely tested. No measured case had a halogen, a precursor or a large ligand, or was on Mo or a silicide. That check is of clean faces. Among spectators only two values were checked, water's binding among O on Ru and CO's barrier to burning among O on Rh (with 0.44 of a layer, against the measured 0.5), and the mean absolute error was 0.18 eV (20% of the mean size) in rev-vdW-DF2, 0.33 (37%) in r²SCAN+rVV10, 0.18 (21%) in optB88-vdW and 0.27 (30%) in RPBE. These are too few for a pass."], "members": [{"member": "none", "rev-vdW-DF2": 0.58, "r²SCAN+rVV10": 0.66, "optB88-vdW": 0.59, "RPBE": 0.56}, {"member": "O*, 6 in the cell, or 5.9 a nm²", "rev-vdW-DF2": 0.4, "r²SCAN+rVV10": 0.39, "optB88-vdW": 0.41, "RPBE": 0.41}, {"member": "O*, 10 in the cell, or 9.8 a nm²", "note": "Its own record lists doubts. ", "rev-vdW-DF2": 0.77, "r²SCAN+rVV10": 0.71, "optB88-vdW": 0.78, "RPBE": 0.93}, {"member": "O*, 12 in the cell, or 11.8 a nm²", "note": "Its own record lists doubts.", "rev-vdW-DF2": 0.87, "r²SCAN+rVV10": 0.94, "optB88-vdW": 0.89, "RPBE": 0.99}], "agreement": {"margin": 0.05, "all methods but RPBE": {"on_each_member's_sign": {"agree": 4, "disagree": 0}, "on_each_pair's_order": {"agree": 5, "disagree": 0, "too_close_to_tell": 1}}, "all methods": {"on_each_member's_sign": {"agree": 4, "disagree": 0}, "on_each_pair's_order": {"agree": 5, "disagree": 0, "too_close_to_tell": 1}}, "r²SCAN+rVV10 against rev-vdW-DF2": {"on_each_member's_sign": {"agree": 4, "disagree": 0}, "on_each_pair's_order": {"agree": 5, "disagree": 0, "too_close_to_tell": 1}, "mean_difference": 0.02, "mean_absolute_difference_as_percent_of_the_mean_size": 8.4, "mean_absolute_difference_in_changes_between_members_as_percent_of_their_mean_size": 31.3}, "optB88-vdW against rev-vdW-DF2": {"on_each_member's_sign": {"agree": 4, "disagree": 0}, "on_each_pair's_order": {"agree": 6, "disagree": 0}, "mean_difference": 0.0125, "mean_absolute_difference_as_percent_of_the_mean_size": 1.9, "mean_absolute_difference_in_changes_between_members_as_percent_of_their_mean_size": 1.9}, "RPBE against rev-vdW-DF2": {"on_each_member's_sign": {"agree": 4, "disagree": 0}, "on_each_pair's_order": {"agree": 6, "disagree": 0}, "mean_difference": 0.0675, "mean_absolute_difference_as_percent_of_the_mean_size": 11.8, "mean_absolute_difference_in_changes_between_members_as_percent_of_their_mean_size": 40.6}}}]}